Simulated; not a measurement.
{"formula": "Ru5AuGa6", "space_group": "Immm", "property": "electric field gradients and quadrupole couplings", "method": {"name": "r²SCAN", "program": "dft", "known_error": "These runs use's own PAW data, which differ from the ground state's."}, "notes": ["The gradients are for atoms at rest. Vzz is the tensor's principal value of largest size. A coupling is the size of eQVzz/h, for the isotope's tabulated quadrupole moment Q (Stone, IAEA, INDC(NDS)-0833, 2021). A site's number counts its element's sites in the structure's order.", "Spin–orbit coupling is left out, which can move the gradients at and beside Au. In our tests it moved some heavy elements' by next to nothing, and Bi's in Bi₂Se₃ by over half."], "caution": "Some of these results are doubtful; see the notes after them.", "structure": {"cell": {"a": 4.265, "b": 6.088, "c": 12.781}, "sites": [["Ru", "2a", 0, 0, 0], ["Ru", "4i", 0, 0, 0.3457], ["Ru", "4j", 0.5, 0, 0.1699], ["Au", "2d", 0.5, 0, 0.5], ["Ga", "4h", 0, 0.2726, 0.5], ["Ga", "8l", 0, 0.238, 0.1742]], "relaxed_in": "r²SCAN", "starting_structure": "a guess, made by putting other elements into another crystal's structure, and relaxing or resizing it with learned potentials"}, "values": {"sites": {"Ru1": {"Vzz_1e21_V_per_m2": 8.0, "asymmetry": 0.21, "isotope": "101Ru", "quadrupole_coupling_size_MHz": 89.0, "highest_NQR_line_MHz": 26.5}, "Ru2": {"Vzz_1e21_V_per_m2": -3.46, "asymmetry": 0.15, "isotope": "101Ru", "quadrupole_coupling_size_MHz": 38.5, "highest_NQR_line_MHz": 11.5}, "Ru3": {"Vzz_1e21_V_per_m2": 1.45, "asymmetry": 0.87, "isotope": "101Ru", "quadrupole_coupling_size_MHz": 16.1, "highest_NQR_line_MHz": 4.36}, "Au": {"Vzz_1e21_V_per_m2": -9.47, "asymmetry": 0.81, "Vzz_axis": "along a", "isotope": "197Au", "quadrupole_coupling_size_MHz": 125, "highest_NQR_line_MHz": 69.1}, "Ga1": {"Vzz_1e21_V_per_m2": 3.36, "asymmetry": 0.68, "isotope": "69Ga", "quadrupole_coupling_size_MHz": 13.9, "highest_NQR_line_MHz": 7.47}, "Ga2": {"Vzz_1e21_V_per_m2": 3.57, "asymmetry": 0.16, "isotope": "69Ga", "quadrupole_coupling_size_MHz": 14.7, "highest_NQR_line_MHz": 7.4}}}, "ground_state": {"method": "r²SCAN", "program": "dft", "energy_above_hull_meV_per_atom": 0, "magnetic_order": "none"}, "notes_on_the_results": {"notes": ["By Löwdin's projections in the DFT code, Au's d orbitals hold 9.53 electrons, and dxy + dx²−y² − (dxz + dyz)/2 − dz² is +0.01, with z along the axis of Vzz. These counts move charge from anions to cations, so they compare only between sites with like neighbours, and to about 0.03 electron. A positive imbalance makes Vzz more positive, but uneven p orbitals, which aren't counted, often outweigh it.", "The gradient at Au is less sure than the known error says. Those of linear gold(I) were 11 to 38% too small, and those of square-planar gold(III) up to 1.9 mm/s off, most of all where the measured one is near zero.", "At Ru1, Ru2, Ru3, Ga1 and Ga2, a coarser mesh of k-points may change the gradient by up to a quarter, or by 0.04 × 10²¹ V/m² where it is small.", "Where the asymmetry is near 1, Vzz's sign and axis say little."]}, "run_times": {"this_property": ["r²SCAN single point with electric field gradients (12 atoms, 1,125 k-points): 2.6 min on 4 vCPUs (Intel Xeon).", "r²SCAN single point with electric field gradients on a coarser k-mesh as a check (12 atoms, 540 k-points): 40 s on 4 vCPUs (Intel Xeon).", "r²SCAN single point (12 atoms, 540 k-points): 45 s on 4 vCPUs (AMD EPYC).", "Together these used 16 vCPU-minutes."]}}